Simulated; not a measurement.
{"formula": "Cs4V2Se7", "space_group": "C2/m", "property": "orbital make-up of the electronic states", "method": {"name": "r²SCAN+rVV10, with Löwdin's projections of the states", "program": "our DFT code", "known_error": "In our tests on 61 crystals, our DFT code and VASP agreed within 0.05 eV on a centre and 1 point on a share nine times in ten, but another choice of orbitals often changes a share by 10 to 60% of itself, and typically moves a centre by 0.1 eV, or by 0.3 for an early metal's d and 0.7 for a metal's p."}, "notes": ["Our DFT code projects the states on free atoms' orbitals, made orthogonal by Löwdin's method, and our own script averages over energy, so counts and shares are approximate.", "A shell's centre is the mean energy of the middle 80% of its filled states, over all its element's atoms, and its marks are the means around their 10% and 90% points. Its count includes its share of the bonds, so a formally empty shell has one too.", "Energies are from the valence-band top, and states are counted down to −17 eV. A shell may have gaps between its marks, so its centre is a mean and needn't be a level. Weight in a distant band can pull a mark far out, and the centre too.", "The shares of the highest filled and the lowest empty state are means over any states that are degenerate with them. Those within 0.3 eV can differ, since a flatter band nearby can outweigh that state.", "The rest of the states lies in shells that aren't named, such as most elements' outer s, or in no orbital, as between the atoms. Most metals' empty p shells aren't projected on, so their neighbours' counts and shares take in part of that weight.", "The empty d shell of Cs isn't projected on, so the other atoms' shares take in part of that weight.", "These states are calculated without spin–orbit coupling, which would split Cs 5p and Se 4p."], "caution": "The crystal's structure or ground state is in some doubt; see the notes after the results.", "structure": {"cell": {"a": 13.431, "b": 7.641, "c": 9.774, "beta": 108.45}, "sites": [["Cs", "2a", 0, 0, 0], ["Cs", "2c", 0, 0, 0.5], ["Cs", "4i", 0.3446, 0, 0.2632], ["V", "4i", 0.3541, 0, 0.7924], ["Se", "2b", 0, 0.5, 0], ["Se", "4i", 0.2053, 0, 0.8523], ["Se", "8j", 0.1361, 0.2623, 0.3352]], "relaxed_in": "r²SCAN+rVV10", "starting_structure": "a calculated one, made by putting other elements into a structure from the Materials Project or the Crystallography Open Database and relaxing it with the learned potential PET-OMat"}, "values": {"filled_shells": {"Cs 5p": {"electrons_per_atom": 6.0, "centre_eV": -8.28, "lower_mark_eV": -8.5, "upper_mark_eV": -8.1}, "V 3d": {"electrons_per_atom": 3.8, "centre_eV": -2.4, "lower_mark_eV": null, "upper_mark_eV": -1.6}, "Se 4p": {"electrons_per_atom": 4.7, "centre_eV": -1.94, "lower_mark_eV": -3.2, "upper_mark_eV": -0.6}}, "shares_within_0.3_eV_of_the_valence_band_top_percent": {"Se 4p": 94, "V 3d": 4, "the rest": 2}, "shares_within_0.3_eV_of_the_conduction_band_bottom_percent": {"V 3d": 66, "Se 4p": 28, "the rest": 6}, "shares_of_the_highest_filled_state_percent": {"Se 4p": 97, "V 3d": 2, "the rest": 1}, "shares_of_the_lowest_empty_state_percent": {"V 3d": 71, "Se 4p": 22, "the rest": 7}}, "ground_state": {"method": "r²SCAN+rVV10", "program": "our DFT code", "energy_above_hull_meV_per_atom": 62, "magnetic_order": "none"}, "notes_on_the_results": {"notes": ["Part of V 3d lies far down, among the s bands, which pull its lower mark down to −4.8 eV, so that isn't given as a value.", "The highest energy at which Cs 5p holds most of the states is −8.11 eV, and the next band begins 4.00 eV above that.", "The remaining notes are on the crystal's structure and ground state.", "At its size, the gap in r²SCAN+rVV10 is typically 20 to 40% too narrow, by our tests, and can be under half the real one."]}, "run_times": {"this_property": ["Our DFT code, r²SCAN+rVV10 single point with density of states (13 atoms, 100 k-points, 486-point k-mesh for the density of states): 48 s on 16 vCPUs (AMD EPYC)."]}}